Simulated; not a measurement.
{"formula": "Sr3TiO5", "space_group": "I4/mcm", "property": "Bader charges", "method": {"name": "r²SCAN, with Bader's analysis of the density", "program": "our DFT code", "known_error": "In our tests on over 100 crystals, our DFT code's and VASP's mean charges of an element differed by 0.01 e in the median, and by about 0.3 e at most, in perchlorates, where our DFT code's match a calculation with all the electrons."}, "notes": ["Sites are numbered by element in the order of the structure's list, and are given only where an element's atoms differ by 0.05 e or more.", "A Bader charge is not an oxidation state: in a salt it's usually smaller, and in an alloy it also counts how the atoms share the space.", "Our own script averages the atoms' charges, and gives any maximum of the density on a bond between two like atoms of a non-metal or metalloid to those atoms.", "The remaining notes are on the crystal's structure and ground state.", "In a wide-gap oxide of Ti, V, Nb, Ta, Mo or W, the gap in r²SCAN is typically 0 to 15% below the measured edge of absorption, by our tests."], "structure": {"cell": {"a": 6.897, "c": 11.448}, "sites": [["Sr", "4a", 0, 0, 0.25], ["Sr", "8h", 0.1791, 0.6791, 0], ["Ti", "4b", 0, 0.5, 0.25], ["O", "4c", 0, 0, 0], ["O", "16l", 0.1453, 0.6453, 0.3474]], "relaxed_in": "r²SCAN", "starting_structure": "a calculated one from the Alexandria database"}, "values": {"mean_charges_e": {"Sr": 1.59, "Ti": 2.13, "O": -1.38}, "charges_of_unlike_sites_e": {"Sr1": 1.62, "Sr2": 1.57, "O1": -1.51, "O2": -1.34}, "mean_basin_volumes_Å3": {"Sr": 16.7, "Ti": 8.0, "O": 15.6}}, "ground_state": {"method": "r²SCAN", "program": "our DFT code", "energy_above_hull_meV_per_atom": 64, "magnetic_order": "none"}, "run_times": {"this_property": ["Our DFT code, r²SCAN single point with Bader charges (18 atoms, 144 k-points): 14 s on 4 vCPUs (AMD EPYC)."]}}